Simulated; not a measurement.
{"formula": "PtP2S6", "space_group": "C2", "property": "point defect", "of": {"defect": "P vacancy"}, "method": {"name": "r²SCAN+rVV10 supercell at one k-point, searched from several starting structures in PBEsol, corrected for its size, and set against HSE06's band edges", "program": "VASP 6.6.1, with our DFT code for the band edges and the permittivity, and pydefect 0.10.1 for the correction"}, "notes": ["Charges from +1 to −5 were calculated, in a supercell of 54 atoms whose images lie 10.0 Å apart. There, at one mean-value k-point, away from Γ, VASP relaxed 63 defect structures with PBEsol, and then, with r²SCAN+rVV10, the best at each charge that the defect held. A relaxation stops, often at its first step in the second functional, once it is predicted to gain under 4 meV more in the first or 8 meV in the second, and that gain is counted. One that runs out of steps may have up to 50 meV left. The size correction (after Kumagai and Oba) uses a static permittivity of 5.3 to 11.5 by axis.", "The remaining notes are on the crystal's structure and ground state.", "The gap in r²SCAN+rVV10 is typically 20 to 30% too narrow, by our tests."], "values": {"host_band_gap_eV": 1.91, "stable_charges": null, "transition_levels": [{"charges": "0/-1", "above_valence_band_eV": null, "below_conduction_band_eV": null}], "formation_energy_with_fermi_level_at_valence_band_top_eV": {"+1": 1.31, "0": 1.3, "-1": null}, "formation_energy_with_fermi_level_in_mid_gap_eV": null, "growth_for_these_energies": {"favours_the_defect": "most", "chemical_potentials_from_elements_at_0_K_eV": {"P": -0.59}, "in_equilibrium_with": ["the phases into which the crystal would decompose, in its place", "solid PtP₂ from the Materials Project", "solid P₄S₁₀ from the Materials Project", "solid PtS₂ from the Materials Project"]}, "unpaired_electrons": {"0": 1, "-1": 0}}, "structure": {"cell": {"a": 5.784, "b": 10.016, "c": 6.705, "beta": 106.22}, "sites": [["Pt", "2a", 0, 0, 0], ["P", "4c", 0.0548, 0.6667, 0.1679], ["S", "4c", 0.2378, 0.8411, 0.2447], ["S", "4c", 0.2372, 0.1596, 0.2427], ["S", "4c", 0.2398, -0.0002, 0.7568]], "relaxed_in": "r²SCAN+rVV10", "starting_structure": "a calculated one from the Alexandria database"}, "ground_state": {"method": "r²SCAN+rVV10", "program": "our DFT code", "energy_above_hull_meV_per_atom": 8, "magnetic_order": "none"}, "notes_on_the_results": {"notes": ["Aligned by the mean electrostatic potential, HSE06's valence-band top lies 0.40 eV below r²SCAN+rVV10's, and its conduction-band bottom 0.24 eV above r²SCAN+rVV10's, whose gap is 1.27 eV with the supercell's settings. These values leave out spin–orbit coupling, which narrows the ground state's gap by 0.06 eV. Unless it is said below, a deep level stays put while those edges move, so its depth changes by that edge's shift.", "No positive state was found to be stable in the gap (though the crossing (+1/0) lies only 0.01 eV inside the valence band).", "At a charge of −3, one S atom nearby moves 1.9 Å, into the empty site, and then has 2 S at 2.05 Å and 1 P at 2.24 Å. At a charge of 0, with one unpaired electron and 73% of the atoms' spin on one Pt and one S, one S atom nearby moves 1.9 Å, into the empty site, and then has 2 S at 2.03 to 2.06 Å and 1 P at 2.24 Å.", "At a charge of +1 it or the atoms near it can rearrange, but the best such structure that was found misses being stable by 0.01 eV where it comes nearest: one S atom nearby moves 1.3 Å towards the site, and then has 1 S at 2.06 Å and 1 P at 2.16 Å, while 2 other S atoms move 0.9 to 1.0 Å, and 5 atoms have between them formed 2 S–S bonds of 2.06 Å and 1 P–S bond of 2.16 Å.", "These energies put the crystal 8 meV per atom above its competing phases of other formulas, which is within the functional's error, so it is taken as level with them, which narrows the chemical potentials' range or fixes them.", "At a charge of −3 the defect can capture a hole from the valence-band top, which frees 1.24 eV. Its luminescence isn't settled, since its level (−2/−3) turns on whether one of its orbitals moves with a band edge, which is in doubt, so these numbers are only for information. The atoms then move, by 4.1 amu^½ Å in mass-weighted distance, and give 0.33 eV to phonons, so the emission peaks at 0.90 eV. By the forces that set off that motion, the phonons' mean energy is 22 meV, and so the Huang–Rhys factor is 15. That makes the band 0.20 eV wide at half its height in the cold, and 0.32 eV at 300 K. The two states' parabolas cross 0.61 eV up, which is the classical barrier to capture without light. Any error in HSE06's gap passes into these energies. This capture is at the level (−2/−3), 1.24 eV above the valence-band top and 0.68 eV below the conduction-band bottom. That isn't among the levels above, since the state at a charge of −2 misses being stable by 0.22 eV where it comes nearest. In that state, with one unpaired electron and 49% of the atoms' spin on one Pt, one S atom nearby moves 1.9 Å, into the empty site, and then has 2 S at 2.03 to 2.06 Å and 1 P at 2.24 Å.", "At a charge of −3 at least one starting structure didn't settle, or rearranged the whole cell, and is left out. At the higher charges, the vacancy's holes can bond the anions around it in many ways. So further starting structures brought those anions together, or moved one towards the empty site. The most promising new structures, if any, were also relaxed in r²SCAN+rVV10, and count where it finds them clearly lower. A still lower one isn't ruled out. This method has missed carriers that trap themselves on low-spin Co in its oxides, so it may miss one on Pt here, and a level near a band edge may in truth be deeper.", "The closed shell at a charge of −1 came out unstable beside a stable open one, from whose structure it wasn't started. So a lower form or spin of it may have been missed, and its energy and levels aren't settled. The charge −2 misses being stable by 0.22 eV. But its electron is taken to move with the conduction-band bottom from r²SCAN to HSE06, which adds 0.24 eV, while those at −3 aren't, in much the same structure. So it may be stable, and its energy and levels aren't settled. That charge may be the lowest in mid-gap, so the energy there isn't settled. Whether a charge more negative than −1 is stable isn't known, since that turns on an energy that this method can't give.", "These numbers aren't settled, and are only for information. The charges that came out stable are 0 and −3. With the Fermi level at the valence-band top, the formation energy came out at 3.14 eV at a charge of −1, 4.42 eV at −2, 5.66 eV at −3, 8.62 eV at −4 and 10.37 eV at −5. Counted from the valence-band top, the runs put the level (0/−3) at 1.45 eV. In mid-gap the formation energy came out at 1.30 eV.", "Its structure at a charge of −1 isn't described here, and may differ by bonds that are broken or made. At a charge of −3 and 0 it has in effect become S on P's site beside a vacancy of S. No barrier to that change was calculated, so a plain vacancy may persist, with other levels. Only the nearest neighbours are listed, so longer bonds may be left out."], "on_the_method": {"known_error": "This sort of defect wasn't checked systematically, but donors' levels deeper than 0.1 eV were 0.4 eV from measured ones on average, and anion vacancies' 0.6 eV; formation energies were 0.5 eV off for Schottky and Frenkel pairs, nearly all in halides, and a like calculation of neutral oxygen vacancies was 0.8 eV off."}}, "run_times": {"this_property": ["Our DFT code, r²SCAN single point, 2 runs (9 atoms): 7 s (48 k-points) and 19 s (192 k-points) on 4 vCPUs (AMD EPYC).", "Our DFT code, r²SCAN single point with band energies, 3 runs (9 atoms, 48 k-points): from 9 s (bands at 10 k-points) to 23 s (bands at 120 k-points) on 4 vCPUs (AMD EPYC), summing to 44 s.", "Our DFT code, HSE06 single point with band energies (9 atoms, 100 k-points, bands at 8 k-points): 1.9 min on 16 vCPUs (Intel Xeon).", "Our DFT code, r²SCAN single point with band energies (9 atoms, 100 k-points, bands at 4 k-points): 11 s on 4 vCPUs (Intel Xeon).", "Our DFT code, r²SCAN DFPT Γ-point phonons, permittivity and Born charges with their ground state (9 atoms, 108 k-points, further k-points of its own for the field's response): 54 s on 16 vCPUs (Intel Xeon).", "pydefect, finite-size charge corrections, 74 runs: 1 to 3 s each on 4 vCPUs, summing to 2.9 min.", "Its runs, timed or not, include those on the perfect crystal, and any on an element, but not those behind its hull of competing phases."]}}